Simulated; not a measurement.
{"step": "CH3CH2CH2* → CH3CHCH2* + H*", "face": "IrSi(011)", "about": "Part of a network of reactions for the thermal atomic layer deposition of IrSi on itself. The slab was cut from the crystal at rev-vdW-DF2's lattice (a = 5.556, b = 3.295, c = 6.265 Å), and is 7.4 Å thick, with its lowest 50% of atoms held and Si outermost. In rev-vdW-DF2 it had the lowest surface energy, by only 1 to 3%, of 38 endings of 9 low-index faces that aren't polar, each in its smallest cell, at chemical potentials midway between those of the film's equilibria with its two neighbouring solids. In rev-vdW-DF2's tests of this slab with Cl, CO and an adatom, a finer k-mesh than the energies' moved an energy of adsorption by up to 0.03 eV (1.6%), and more held layers by 0.07 eV (4.1%), where the percentages are of those energies' mean size.", "method": "Plane-wave PAW DFT in our DFT code. rev-vdW-DF2 made the structures and vibrations, from starts that learned potentials proposed, and r²SCAN+rVV10, optB88-vdW and RPBE are single points on those structures. optB88-vdW is close kin to rev-vdW-DF2, so their agreement shows little, and RPBE has no dispersion, so it binds large fragments too weakly. A star marks what is adsorbed. Each fragment is alone in its cell on a clean face, where a film that grows is crowded and rough. Energies are electronic, with no zero-point energy unless they say so. The slab is Ir48Si48, with its lowest 48 atoms held, in a cell of 1.57 nm² by 25 Å, with a dipole correction. Its k-mesh is 2×2 shifted for structures and 2×2 shifted for energies, which are extrapolated from a Gaussian smearing of 0.2 eV. Each energy had a search for lower electronic states. rev-vdW-DF2's also tested for a magnet, and the other methods have spin only where it found one. Wavenumbers are with the slab held still, so by the reduced mass the stretch of a bond to one of its atoms is too low, by up to about half where that atom is much the lighter. Reactants and products are each at their lowest found, and apart, from runs that aren't among those timed here. Atoms count as bonded within 1.22 times the sum of their covalent radii plus 0.1 Å, and hollows of different stacking aren't told apart.", "search": "The learned potential PET-MAD began 18 scans and 40 guesses with the bonds half made, and refined the lowest, which it also tried at 24 other places. Another learned potential climbed from 32 copies of the lowest tops. DFT tried 4 of the lowest paths, and a lower one may exist. Moves between sites and conformers are taken to be faster than the step. One calculator jumped between all these structures, which is the likely cause of any warning on its trajectory's energy.", "known_errors": ["Against 15 barriers of small molecules on Ru, Rh, Ir and NiAl, derived from measurements (three are those of functionals that match molecular beams, one of them RPBE), the mean absolute error was 0.41 eV (46% of the mean size) in rev-vdW-DF2, 0.50 (55%) in r²SCAN+rVV10, 0.35 (39%) in optB88-vdW and 0.16 (18%) in RPBE. On average rev-vdW-DF2 put the 7 from the gas 0.56 eV (77%) too low, the 5 splittings on the surface 0.29 eV (31%) too low and the 3 recombinations 0.28 eV (22%) too high. In rev-vdW-DF2, 29 differences between them of over 0.2 eV (0.87 on average) were 58% off, and 86% had the right sign. So rev-vdW-DF2 missed our pass mark (0.2 eV and 25%, with differences under 50% off and 85% right in sign). RPBE met it. Trends between faces are barely tested. No measured case had a halogen, a precursor or a large ligand, or was on Mo or a silicide.", "A random 162 steps were searched again on PET-MAD alone, about three times as hard and from another seed. In rev-vdW-DF2 its top was over 0.1 eV lower (about 14% of a typical barrier) in 24, and that much higher in 11. Only 10 of the lower ones were converged saddles that lead to the products, and those were at most 0.5 eV lower.", "As a test of the program alone, VASP made r²SCAN+rVV10 single points on the same structures for 1099 steps of smaller fragments without spin. Its barriers differed from our DFT code's by a mean 0.004 eV (0.6% of their mean size), and by at most 0.03."], "outcome": "The top is a saddle that was converged on DFT's forces, with a negative curvature along its mode. DFT relaxations from its two sides gave the structures before and after it. Those could stop at 0.05 eV/Å, so either may be a shelf and no true minimum.", "top_above_the_reactants_eV": {"rev-vdW-DF2": 1.03, "r²SCAN+rVV10": 1.06, "optB88-vdW": 1.11, "RPBE": 1.16, "range": "0.13 eV, 12% of their mean size (0.08 eV without RPBE)"}, "reaction_energy_eV": {"rev-vdW-DF2": 0.4, "r²SCAN+rVV10": 0.24, "optB88-vdW": 0.54, "RPBE": 0.73, "range": "0.49 eV, 103% of their mean size (0.30 eV without RPBE)", "signs": "agree"}, "rates": {"about": "By transition-state theory, at kT/h over the highest in free energy of the top and the two sides, with no tunnelling, diffusion or count of equivalent paths. Where two fragments meet, a constant is per site, and is to be multiplied by both coverages. The adsorbate's atoms vibrate harmonically on a rigid slab, with imaginary modes and those under 50 cm⁻¹ raised to that, which understates the entropy of what is loosely bound.", "°C": [200, 300, 400], "forward": {"rev-vdW-DF2_zero_point_change_to_the_top_eV": -0.16, "rev-vdW-DF2_prefactor_over_the_top_at_300_°C_per_s": "4.9e+12", "log10_rate_constant_per_s": {"rev-vdW-DF2": [3.3, 5.0, 6.2], "r²SCAN+rVV10": [3.1, 4.8, 6.0], "optB88-vdW": [2.5, 4.4, 5.7], "RPBE": [2.0, 3.9, 5.3], "range": [1.3, 1.1, 0.9], "range_without_RPBE": [0.8, 0.6, 0.5]}}, "backward": {"rev-vdW-DF2_zero_point_change_to_the_top_eV": -0.03, "rev-vdW-DF2_prefactor_over_the_top_at_300_°C_per_s": "2.8e+13", "log10_rate_constant_per_s": {"rev-vdW-DF2": [7.0, 8.2, 9.0], "r²SCAN+rVV10": [5.1, 6.6, 7.7], "optB88-vdW": [7.7, 8.7, 9.5], "RPBE": [9.2, 10.0, 10.6], "range": [4.1, 3.4, 2.9], "range_without_RPBE": [2.6, 2.1, 1.8]}}}, "in_rev-vdW-DF2": {"apart": {"CH3CH2CH2*": "C to 1 Si", "CH3CHCH2*": "C to 1 Si; C to 1 Ir", "H*": "H to 1 Ir"}, "along_the_path": {"before": {"eV_against_the_top_on_the_structures_mesh": -0.99, "parting_C4–H5_Å": 1.1, "bonded": "C to 1 Si"}, "top": {"eV_against_the_top_on_the_structures_mesh": 0.0, "parting_C4–H5_Å": 1.92, "bonded": "C to 1 Si; H to 1 Ir"}, "after": {"eV_against_the_top_on_the_structures_mesh": -0.05, "parting_C4–H5_Å": 2.58, "bonded": "C to 1 Si; H to 1 Ir"}}, "at_the_top": {"bonds_to_the_slab_Å": {"C1–Si(s)": [2.05], "H5–Ir(s)": [1.63]}, "own_bonds_Å": {"C1–C4": 1.42, "C4–C7": 1.48}, "bader_charge_e": -0.29, "bader_charges_e": {"C1": -0.45, "C4": -0.02, "C7": 0.02}, "work_function_eV": {"clean": 4.95, "with_it": 4.34}, "d_band_centre_of_the_bonded_atoms_when_clean_eV": -2.08, "largest_move_of_a_slab_atom_Å": 0.2, "wavenumbers_cm-1": "130i 54 102 165 170 177 393 427 493 594 708 817 896 937 950 974 1149 1198 1328 1363 1402 1420 1450 1841 2864 2917 2985 3021 3053 3069", "structure_Å": "C1 0.00 0.00 2.21; H2 -0.14 -1.08 2.36; H3 -0.84 0.60 2.58; C4 1.30 0.51 2.48; H5 2.02 1.03 0.78; H6 2.15 -0.19 2.44; C7 1.51 1.87 3.01; H8 2.55 2.22 2.91; H9 0.83 2.60 2.53; H10 1.24 1.89 4.09; Si(s) -0.16 0.14 0.18; Ir(s) 1.82 1.30 -0.82"}}, "run_times": ["a search for a fragment's poses with the learned potential PET-MAD (106 atoms): 564 s on 16 vCPUs (AMD EPYC).", "a search for a step's saddles with the learned potential PET-MAD (106 atoms): 985 s on 16 vCPUs (AMD EPYC).", "rev-vdW-DF2 search for a saddle and its ends in our DFT code, with the learned potential PET-MAD choosing the steps, 2 runs (106 atoms): 606 to 1,212 s each on 16 vCPUs (AMD EPYC).", "rev-vdW-DF2 relaxation of a slab in our DFT code (96 atoms): 55 s on 16 vCPUs (AMD EPYC).", "rev-vdW-DF2 single point on a slab in our DFT code, with a search for lower electronic states, 3 runs (96 to 106 atoms): 29 to 532 s each on 16 vCPUs (AMD EPYC, Intel Xeon).", "r²SCAN+rVV10 single point on a slab in our DFT code, with a search for lower electronic states, 2 runs (96 to 106 atoms): 116 to 130 s each on 16 vCPUs (AMD EPYC).", "optB88-vdW single point on a slab in our DFT code, with a search for lower electronic states, 2 runs (96 to 106 atoms): 31 to 55 s each on 16 vCPUs (AMD EPYC, Intel Xeon).", "RPBE single point on a slab in our DFT code, with a search for lower electronic states, 2 runs (96 to 106 atoms): 21 to 123 s each on 16 vCPUs (AMD EPYC, Intel Xeon).", "searches for saddles and their ends with a learned potential, and not DFT (106 atoms): 27 s on one shared H100.", "rev-vdW-DF2 force constants of an adsorbate by finite differences in our DFT code, 2 runs (106 atoms): 734 to 1,348 s each on 16 vCPUs (AMD EPYC, Intel Xeon)."]}